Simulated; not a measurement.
{"material": "amorphous Ni₅₀B₃₈W₁₂", "nominal_atomic_percent": {"B": 38.0, "Ni": 50.0, "W": 12.0}, "how_its_cells_were_made": "The learned potential PET-MAD-S 1.6 cooled 6 melts of about 100 atoms (starting temperature 3400 to 3800 K) at 93 to 100 K/ps, with its pressure corrected to DFT's, to 45% of their starting temperature, and then to 300 K in a few ps. VASP, in r²SCAN at one k-point, without spin, then relaxed each glass's atoms and volume at 0 K. So fast a quench leaves more disorder than a real glass has, and the composition may really crystallise or unmix.", "cell": "Number 1 of 6. One cell's values scatter about the glass's.", "atoms_in_the_cell": {"B": 38, "Ni": 50, "W": 12}, "structure": {"method": "A learned potential's quench, relaxed in r²SCAN by VASP.", "cubic_cell_side_angstrom": 9.792, "positions_angstrom": {"B": [[2.67, 6.88, 0.51], [0.23, 1.45, 0.83], [2.11, 4.59, 8.0], [5.56, 8.4, 1.72], [6.68, 1.52, 3.17], [2.46, 1.49, 7.6], [8.92, 0.11, 8.03], [6.9, 3.31, 3.33], [4.74, 0.67, 5.59], [4.96, 0.75, 9.11], [6.01, 5.3, 9.45], [1.17, 0.0, 1.54], [9.45, 5.59, 0.88], [5.22, 3.66, 9.09], [0.16, 3.01, 2.92], [5.86, 2.23, 9.68], [2.28, 3.79, 0.83], [3.9, 1.52, 2.3], [7.39, 6.37, 5.87], [9.42, 2.79, 5.81], [7.83, 9.31, 6.62], [1.12, 6.43, 3.88], [8.89, 8.3, 2.05], [3.43, 5.14, 6.82], [6.71, 0.41, 5.31], [6.26, 7.4, 7.01], [4.21, 8.44, 2.97], [4.46, 3.9, 5.77], [3.45, 6.78, 6.01], [6.01, 6.89, 8.77], [8.11, 7.77, 3.52], [8.92, 5.78, 6.53], [6.95, 9.16, 0.68], [9.7, 8.37, 8.84], [1.91, 3.39, 3.8], [0.9, 9.59, 5.13], [4.19, 5.47, 2.51], [2.78, 8.2, 6.85]], "Ni": [[4.2, 6.98, 7.85], [5.4, 8.6, 9.44], [0.15, 8.57, 6.8], [3.83, 2.23, 0.34], [8.44, 4.34, 2.48], [9.38, 6.44, 2.64], [7.33, 5.79, 7.82], [3.56, 9.57, 8.13], [3.61, 4.71, 9.44], [7.03, 3.2, 8.21], [1.36, 4.83, 2.43], [9.25, 7.05, 5.06], [5.26, 4.7, 7.48], [1.85, 2.03, 1.99], [7.86, 1.57, 6.58], [8.85, 9.53, 0.52], [1.94, 7.69, 8.63], [3.64, 2.2, 4.41], [5.2, 0.31, 3.66], [5.35, 4.41, 3.93], [1.42, 5.46, 9.67], [9.32, 6.49, 8.8], [7.0, 0.78, 8.96], [5.82, 9.44, 7.01], [2.74, 7.05, 2.57], [6.81, 8.17, 5.07], [0.53, 8.46, 3.36], [0.51, 1.23, 6.78], [8.71, 9.64, 4.84], [6.01, 2.23, 4.96], [0.22, 3.48, 0.84], [8.01, 4.56, 0.05], [7.32, 9.42, 2.66], [5.38, 6.9, 3.13], [1.75, 2.85, 8.89], [3.52, 3.63, 2.39], [4.63, 6.59, 0.82], [5.58, 0.79, 1.3], [8.42, 2.37, 4.15], [9.1, 1.93, 8.93], [2.69, 0.35, 5.98], [0.79, 7.77, 0.91], [2.01, 7.84, 5.03], [0.15, 4.49, 4.67], [7.36, 5.89, 3.91], [4.31, 8.44, 5.14], [0.98, 1.81, 4.49], [9.55, 0.84, 2.67], [7.64, 8.25, 8.43], [5.35, 6.16, 5.59]], "W": [[2.57, 0.02, 3.42], [4.56, 2.15, 7.33], [7.28, 6.92, 1.04], [5.85, 4.05, 1.42], [9.57, 4.0, 7.62], [2.95, 5.22, 4.5], [1.32, 6.12, 6.72], [3.31, 9.17, 0.97], [7.77, 2.19, 1.37], [1.3, 0.27, 9.09], [2.11, 3.28, 6.22], [7.37, 4.1, 5.85]]}}, "density": {"method": "The volume that VASP's r²SCAN gave after the learned potential's quench.", "known_error": "Against 31 measured amorphous metals it was 3% high on average, and its root-mean-square error in a change was 9%.", "g_per_cm3": 9.82}, "resistivity": {"method": "Calculated by the Kubo–Greenwood formula, in r²SCAN without spin, by our plane-wave PAW DFT code, at 500 eV on a shifted 3×3×3 mesh. The formula's delta function is broadened to a half-width of 0.1 eV at 1/e of its height. The conductivity is averaged over the axes. The structure is VASP's relaxed one, with no thermal motion, so the temperature enters only by the Fermi function. Spin–orbit coupling, localisation beyond the cell, and a real sample's impurities, voids and surfaces are left out.", "known_error": "It narrowly missed our bar on 93 measured amorphous metals with under 40% of Mn, Fe and Co. It was about 10% low on average, and the root-mean-square error of the logarithm was 26% (32% among films), against 53% for one constant. By a split made afterwards, the 71 that are based on transition metals give 21% against 28%, with 83% of clearly different pairs in the right order, where our bar is 85%. All ten that measure over 300 µΩ cm came out at 0.4 to 0.7 of that. Only one of the 93 held nitrogen, and none was a boride or phosphide of an early transition metal.", "at_300_k_microohm_cm": 168.0, "at_other_broadenings_microohm_cm": {"0.05 eV": 176.0, "0.2 eV": 164.0, "0.4 eV": 164.0}, "notes_on_the_results": {"cautions": ["Among the checked alloys that were calculated at 100 to 200 µΩ cm, one constant did as well as this method (22%), so a small difference from another such alloy may not be real."]}}, "density_of_states": {"method": "Our sums over the same levels, in r²SCAN without spin, by our plane-wave PAW DFT code, each broadened by exp(−x²/s²) with s = 0.15 eV, and counting both spins.", "known_error": "It wasn't checked against measurements. A measured Sommerfeld coefficient is larger than the bare one, by the electrons' coupling to vibrations and spins.", "at_the_fermi_level_per_ev_and_atom": 0.48}, "run_times": ["r²SCAN ground state and Kubo–Greenwood sums in our DFT code (100 atoms): 118 s on 16 vCPUs (AMD EPYC)."]}